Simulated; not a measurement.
{"formula": "Zr2Co12Si7", "space_group": "P-6", "property": "Bader charges", "method": {"name": "r²SCAN, with Bader's analysis of the density", "program": "our DFT code", "known_error": "In our tests on over 100 crystals, our DFT code's and VASP's mean charges of an element differed by 0.01 e in the median, and by about 0.3 e at most, in perchlorates, where our DFT code's match a calculation with all the electrons."}, "notes": ["Sites are numbered by element in the order of the structure's list, and are given only where an element's atoms differ by 0.05 e or more.", "A Bader charge is not an oxidation state: in a salt it's usually smaller, and in an alloy it also counts how the atoms share the space.", "Our own script averages the atoms' charges, and gives any maximum of the density on a bond between two like atoms of a non-metal or metalloid to those atoms.", "Electrons between the atoms, as in an electride, count as an atom's unless the density has a maximum there.", "The remaining notes are on the crystal's structure and ground state.", "r²SCAN puts the magnetic metals Cr, Fe and Co too low in energy beside many of their compounds, so one that has been made can seem unstable, most of all where that element is among its competing phases.", "r²SCAN can give a metal moments that are too large, or that the real one lacks, and can choose the wrong order."], "caution": "The crystal's structure or ground state is in some doubt; see the notes after the results.", "values": {"mean_charges_e": {"Zr": 1.75, "Co": -0.44, "Si": 0.25}, "charges_of_unlike_sites_e": {"Co1": -0.58, "Co2": -0.67, "Co3": -0.59, "Co4": 0.08, "Si1": 0.58, "Si2": 0.21, "Si3": 0.19}, "mean_basin_volumes_Å3": {"Zr": 13.0, "Co": 12.0, "Si": 11.5}}, "structure": {"cell": {"a": 8.957, "c": 3.605}, "sites": [["Zr", "1a", 0, 0, 0], ["Zr", "1d", "1/3", "2/3", 0.5], ["Co", "3j", 0.1018, 0.39, 0], ["Co", "3j", 0.3864, 0.2066, 0], ["Co", "3k", 0.0482, 0.7656, 0.5], ["Co", "3k", 0.5516, 0.1193, 0.5], ["Si", "1e", "2/3", "1/3", 0], ["Si", "3j", 0.0712, 0.6218, 0], ["Si", "3k", 0.2614, 0.0409, 0.5]], "relaxed_in": "r²SCAN", "starting_structure": "a calculated one from the Alexandria database"}, "ground_state": {"method": "r²SCAN", "program": "our DFT code", "energy_above_hull_meV_per_atom": 9, "magnetic_order": "antiferromagnetic", "kind_of_order_is_decided_in_this_method": false}, "notes_on_the_results": {"notes": ["The remaining notes are on the crystal's structure and ground state.", "The magnetic order is undecided, since the lowest states are too close to rank with confidence."]}, "run_times": {"this_property": ["Our DFT code, r²SCAN single point with Bader charges (42 atoms, 252 k-points, spin-polarised): 24 min on 16 vCPUs (AMD EPYC)."]}}